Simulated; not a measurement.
{"formula": "YFeRuP2", "space_group": "I-4m2", "property": "relaxed structure and formation energy", "method": {"name": "r²SCAN", "program": "dft", "known_error": "On compounds other than oxides and halides in our tests, it missed measured formation enthalpies by 0.06 eV per atom and volumes by 1.6% on average. Its competing phases and elements may have used any of our builds. Put on one zero, their energies agreed within 0.13 meV per atom in nine of ten, but about one magnetic run in fifty ended in another state."}, "notes": ["A learned potential took the relaxation's first steps, and DFT finished it. No distortion of lower symmetry was looked for, except any that an order of spins or orbitals brings, so the crystal may be unstable against one.", "The hull is built from a list of measured and predicted phases of these elements, in the same method. Most of those were relaxed by a learned potential and then loosely by DFT, which in a few left the potential's cell as it was.", "In our tests the cohesive energies of 22 transition metals missed by 0.4 eV per atom on average, and a compound carries its elements' errors in proportion.", "The states at the Fermi level are averaged over about 0.1 eV.", "Our list of phases has no other structure of this formula, so none was compared.", "r²SCAN puts the magnetic metals Cr, Fe and Co too low in energy beside many of their compounds, so one that has been made can seem unstable, most of all where that element is among its competing phases. In our tests, the formation energies of CoSb, Co₂P, Zr₂Co, HfCo₂, FeGe, FeSi and Cr₃Si lay about 0.1 to 0.2 eV per atom above measured ones, but those of Pt's alloys with Cr or Fe (CrPt₃, FePt, FePt₃ and Fe₃Pt) lay about as far below."], "structure": {"cell": {"a": 3.92, "c": 9.57}, "sites": [["Y", "2a", 0, 0, 0], ["Fe", "2c", 0, 0.5, 0.25], ["Ru", "2d", 0, 0.5, 0.75], ["P", "4e", 0, 0, 0.3707]], "relaxed_in": "r²SCAN", "before_relaxation": {"source": "a calculated one from the Alexandria database", "space_group": "I-4m2", "cell": {"a": 3.946, "c": 9.585}, "sites": [["Y", "2a", 0, 0, 0], ["Fe", "2c", 0, 0.5, 0.25], ["Ru", "2d", 0, 0.5, 0.75], ["P", "4e", 0, 0, 0.372]]}}, "values": {"formation_energy_eV_per_atom": -0.972, "energy_above_hull_meV_per_atom": 67, "cohesive_energy_eV_per_atom": 5.34, "band_gap_eV": 0.0, "states_at_fermi_level_per_eV_per_atom": 0.42, "unenhanced_sommerfeld_coefficient_mJ_per_K2_per_mol_of_atoms": 1.0, "density_g_per_cm3": 6.95, "volume_Å3_per_atom": 14.7, "magnetic_order": "none", "dimensions_of_bonding": 3, "is_polar": false, "nearest_neighbours_Å": {"Fe–P": 2.27, "Ru–P": 2.27, "Y–P": 3.04}, "neighbours": {"Y": "8 P at 3.04 Å, 4 Fe at 3.09 Å and 4 Ru at 3.09 Å [2 more P at 3.55 Å]", "Fe": "4 P at 2.27 Å, 4 Ru at 2.77 Å and 4 Y at 3.09 Å [FeP₄ tetrahedron, angles 105 to 119°]", "Ru": "4 P at 2.27 Å, 4 Fe at 2.77 Å and 4 Y at 3.09 Å [RuP₄ tetrahedron, angles 105 to 119°]", "P": "2 Fe at 2.27 Å, 2 Ru at 2.27 Å, 1 P at 2.48 Å and 4 Y at 3.04 Å"}, "shortest_distances_of_other_pairs_Å": {"Y–Y": 3.92, "Fe–Fe": 3.92, "Ru–Ru": 3.92}, "lowest_mixture_of_other_formulas": [{"formula": "YRu2P2", "space_group": "I4/mmm", "share_of_atoms": 0.5, "formation_energy_eV_per_atom": -1.133, "structure_is_from": "the Materials Project"}, {"formula": "Fe3P", "space_group": "I-4", "share_of_atoms": 0.2, "formation_energy_eV_per_atom": -0.264, "structure_is_from": "the Materials Project"}, {"formula": "YP", "space_group": "Fm-3m", "share_of_atoms": 0.2, "formation_energy_eV_per_atom": -1.872, "structure_is_from": "the Materials Project"}, {"formula": "FeP", "space_group": "Pnma", "share_of_atoms": 0.1, "formation_energy_eV_per_atom": -0.45, "structure_is_from": "the Materials Project"}], "energy_above_that_mixture_meV_per_atom": 67}, "notes_on_the_results": {"notes": ["Through its 8 P, Y shares faces with 4 Y, edges with 4 Y, 4 Fe and 4 Ru, and corners with 8 Fe and 8 Ru. Through its 4 P, Fe shares edges with 4 Y and 4 Ru, and corners with 8 Y and 4 Fe (Fe–P–Fe 119°). Through its 4 P, Ru shares edges with 4 Y and 4 Fe, and corners with 8 Y and 4 Ru (Ru–P–Ru 119°).", "The formation energy is relative to hcp Y (ferromagnetic in r²SCAN, unlike the real metal; the moments lower that metal by about 40 meV per Y atom), ferromagnetic bcc Fe, hcp Ru and black P (measured enthalpies usually start from red P or else from white P, which lies higher).", "No lower state came from starting with parallel or opposed spins."]}, "run_times": {"relaxation_and_ground_state": ["The learned potential PET-OMat, first guess at the structure, which DFT may not use (5 atoms): 6 s on 4 vCPUs (AMD EPYC).", "r²SCAN single point, 11 runs: from 7 s (5 atoms, 576 k-points, light settings) to 35 s (10 atoms, 256 k-points, spin-polarised, light settings) on 4 vCPUs (AMD EPYC), summing to 2.9 min.", "r²SCAN single point, 2 runs (10 atoms, spin-polarised, light settings): 12 s (256 k-points) and 18 s (288 k-points) on 16 vCPUs (AMD EPYC).", "r²SCAN relaxation, 3 runs (5 atoms, 512 k-points): from 12 s (6 steps) to 31 s (spin-polarised, 7 steps) on 4 vCPUs (AMD EPYC), summing to 72 s.", "r²SCAN relaxation, 4 runs (10 atoms, 240 k-points, spin-polarised): from 23 s (8 steps) to 36 s (9 steps) on 16 vCPUs (AMD EPYC), summing to 1.9 min.", "r²SCAN single point with band energies (5 atoms, 576 k-points, bands at 284 k-points): 16 s on 4 vCPUs (AMD EPYC).", "Together these used 56 vCPU-minutes."]}}